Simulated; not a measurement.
{"formula": "Rb2TcCl2F4", "space_group": "C2/m", "property": "Bader charges", "method": {"name": "r²SCAN, with Bader's analysis of the density", "program": "our DFT code", "known_error": "In our tests on over 100 crystals, our DFT code's and VASP's mean charges of an element differed by 0.01 e in the median, and by about 0.3 e at most, in perchlorates, where our DFT code's match a calculation with all the electrons."}, "notes": ["A Bader charge is not an oxidation state: in a salt it's usually smaller, and in an alloy it also counts how the atoms share the space.", "Our own script averages the atoms' charges, and gives any maximum of the density on a bond between two like atoms of a non-metal or metalloid to those atoms.", "The remaining notes are on the crystal's structure and ground state.", "r²SCAN can choose the wrong magnetic order, or give one to a crystal that really has none."], "caution": "The crystal's structure or ground state is in some doubt; see the notes after the results.", "values": {"mean_charges_e": {"Rb": 0.9, "Tc": 2.21, "Cl": -0.61, "F": -0.7}, "mean_basin_volumes_Å3": {"Rb": 26.3, "Tc": 11.2, "Cl": 30.6, "F": 16.4}}, "structure": {"cell": {"a": 11.886, "b": 6.275, "c": 5.114, "beta": 92.88}, "sites": [["Rb", "4i", 0.3632, 0, 0.3296], ["Tc", "2a", 0, 0, 0], ["Cl", "4i", 0.1793, 0, 0.8146], ["F", "8j", 0.0529, 0.2267, 0.2342]], "relaxed_in": "r²SCAN", "starting_structure": "a calculated one from the Alexandria database"}, "ground_state": {"method": "r²SCAN", "program": "our DFT code", "energy_above_hull_meV_per_atom": 46, "magnetic_order": "antiferromagnetic"}, "notes_on_the_results": {"notes": ["The remaining notes are on the crystal's structure and ground state.", "Without a U, the gap in r²SCAN of a compound with moments on an open d shell can be several times too narrow."]}, "run_times": {"this_property": ["Our DFT code, r²SCAN single point with Bader charges (18 atoms, 128 k-points, spin-polarised): 30 s on 16 vCPUs (Intel Xeon)."]}}